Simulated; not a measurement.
{"formula": "SnSe", "space_group": "Pnma", "property": "an insulator's gap by GW with its levels iterated, and r²SCAN's screening held", "method": {"name": "evGW₀, starting from the crystal as relaxed in r²SCAN+rVV10", "program": "VASP 6.6.1; our DFT code", "as_run": ["evGW₀, by VASP on top of our DFT code's G₀W₀, on the structure that r²SCAN+rVV10 relaxed in our DFT code, without spin–orbit coupling or phonons. The levels in G are iterated, while the orbitals and the screening stay r²SCAN's."], "by_quantity": ["band gap, least direct gap: evGW₀"], "in_general": "The quasiparticle levels are put back into the Green's function until they reproduce themselves, while the orbitals and the screening stay r²SCAN's. That suits s and p semiconductors, and fails where r²SCAN's bands are poor. Spin–orbit coupling and phonons are left out. On nine simple solids it missed measured gaps, with phonons' effect removed, by 0.1 eV on average and 0.4 at worst. Our DFT code calculates the first step and VASP the further cycles. Our own scripts extrapolate the first step in plane waves and k-points, add the cycles' change, and interpolate onto denser bands."}, "notes": ["evGW₀, by VASP on top of our DFT code's G₀W₀, on the structure that r²SCAN+rVV10 relaxed in our DFT code, without spin–orbit coupling or phonons. The levels in G are iterated, while the orbitals and the screening stay r²SCAN's.", "Spin–orbit coupling on Sn can narrow the gap by tenths of an eV or more where its p or d states form a band edge, above all a degenerate one."], "structure": {"cell": {"a": 11.528, "b": 4.121, "c": 4.576}, "sites": [["Sn", "4c", 0.1179, 0.25, 0.1161], ["Se", "4c", 0.3536, 0.25, 0.0145]], "relaxed_in": "r²SCAN+rVV10", "starting_structure": "a calculated one from the Materials Project"}, "values": {"band_gap_by_evGW₀_in_eV": 1.31, "least_direct_gap_by_evGW₀_in_eV": 1.56}, "notes_on_the_results": {"notes": ["Band gap by evGW₀: 1.31 eV, indirect, from a point near k = (0, 0, 0.44) to a point near k = (0, 0.32, 0). The least direct gap is 1.56 eV, at a point near k = (0, 0.32, 0). Here k is in the reciprocal axes of the conventional cell.", "Between the two edge states r²SCAN gives a gap of 0.90 eV, one step of GW from it gives 1.28 and evGW₀ gives 1.31.", "One step keeps only the share Z of the correction, 0.77 at the top and 0.79 at the bottom, and iterating the levels restores part of the rest.", "Convergence: the first step is our DFT code's, extrapolated in its k-mesh and basis, with a remainder that is fitted to higher cutoffs in small cells. What the cycles add to it is VASP's, on 16 k-points with the screening cut off at 100 eV. The numerical error is about ±0.09 eV, its largest part from the first step's extrapolations."], "on_the_method": {"caveats": ["The numerical error is about ±0.09 eV, its largest part from the first step's extrapolations."], "uncertainty_of_the_calculation": {"band gap": "0.09 eV"}}}, "run_times": {"this_calculation": ["Our DFT code, G₀W₀@r²SCAN quasiparticle energies with their ground state, 4 runs (8 atoms): from 2.0 min (4 k-points, 554 bands, 100 eV screening cutoff) to 14 min (30 k-points, 554 bands, 100 eV screening cutoff) on 4 vCPUs (Intel Xeon), summing to 30 min.", "Our DFT code, G₀W₀@r²SCAN quasiparticle energies with their ground state, 2 runs (8 atoms): 13 min (64 k-points, 554 bands, 100 eV screening cutoff) and 13 min (4 k-points, 2,146 bands, 260 eV screening cutoff) on 16 vCPUs.", "Our DFT code, r²SCAN+rVV10 single point with band energies, 2 runs (8 atoms, 48 k-points): 12 s (bands at 27 k-points) and 13 s (bands at 1 k-point) on 4 vCPUs (Intel Xeon)."]}}